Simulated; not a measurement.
{"formula": "Cs2TiW3O12", "space_group": "R-3m", "property": "electric field gradients and quadrupole couplings", "method": {"name": "r²SCAN", "program": "dft", "known_error": "In our tests on 74 crystals, 83 quadrupole couplings of various elements lay typically 10% from the measured ones, and within 25% four times in five, though small ones can be far off."}, "notes": ["The gradients are for atoms at rest. Vzz is the tensor's principal value of largest size. A coupling is the size of eQVzz/h, for the isotope's tabulated quadrupole moment Q (Stone, IAEA, INDC(NDS)-0833, 2021). A site's number counts its element's sites in the structure's order.", "Spin–orbit coupling is left out, which can move the gradients at and beside W. In our tests it moved some heavy elements' by next to nothing, and Bi's in Bi₂Se₃ by over half.", "We haven't compared a gradient at W with measurement, so the known error doesn't cover it.", "The remaining notes are on the crystal's structure and ground state.", "The gap in r²SCAN is typically 20 to 30% too narrow, by our tests.", "With spin–orbit coupling a gap in r²SCAN is usually too narrow, so it needn't be nearer the real one than the gap without."], "caution": "Some of these results are doubtful; see the notes after them.", "structure": {"cell": {"a": 7.284, "c": 17.698}, "sites": [["Cs", "6c", 0, 0, 0.371], ["Ti", "3a", 0, 0, 0], ["W", "9d", 0.5, 0, 0.5], ["O", "18h", 0.1232, 0.8768, 0.1879], ["O", "18h", 0.1242, 0.8758, 0.9347]], "relaxed_in": "r²SCAN", "starting_structure": "a calculated one from the Materials Project"}, "values": {"sites": {"Cs": {"Vzz_1e21_V_per_m2": 0.77, "asymmetry": 0.0, "isotope": "133Cs", "quadrupole_coupling_size_MHz": 0.064, "highest_NQR_line_MHz": 0.014}, "Ti": {"Vzz_1e21_V_per_m2": -1.47, "asymmetry": 0.0, "Vzz_axis": "along c", "isotope": "49Ti", "quadrupole_coupling_size_MHz": 8.77, "highest_NQR_line_MHz": 1.88}, "W": {"Vzz_1e21_V_per_m2": -29.5, "asymmetry": 0.29}, "O1": {"Vzz_1e21_V_per_m2": -3.64, "asymmetry": 0.77, "isotope": "17O", "quadrupole_coupling_size_MHz": 2.26, "highest_NQR_line_MHz": 0.62}, "O2": {"Vzz_1e21_V_per_m2": -1.08, "asymmetry": 0.84, "isotope": "17O", "quadrupole_coupling_size_MHz": 0.672, "highest_NQR_line_MHz": 0.182}}}, "ground_state": {"method": "r²SCAN", "program": "dft", "energy_above_hull_meV_per_atom": 0, "magnetic_order": "none"}, "notes_on_the_results": {"notes": ["Where the asymmetry is near 1, Vzz's sign and axis say little."]}, "run_times": {"this_property": ["r²SCAN single point with electric field gradients (18 atoms, 5×5×5 k-mesh): 16 s on 4 vCPUs (Intel Xeon)."]}}